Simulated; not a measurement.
{"property": "core-level binding energies and their shifts (XPS)", "surface": "hydroxylated hexagonal La₂O₃(0001), with 10.0 OH per nm²", "species": "AcOH (acetic acid), adsorbed whole. 1 of its O is bonded to 2 La of the surface; 1 of its C is bonded to 1 O of the surface. It donates 1 hydrogen bond. Within the slab 1 La–O bond opened.", "structure_from": "r²SCAN+rVV10 in our DFT code relaxed it, after a search with a learned potential. It's the lowest structure found in which the adsorbate stays whole, but the search also met a lower product of a reaction. In that functional it lies at -0.88 eV from the clean slab and the free adsorbate.", "series": ["Core levels after adsorption of AcOH on hydroxylated crystalline oxides, changing the oxide", "Core levels after adsorption of AcOH on hexagonal La₂O₃(0001), changing how the surface is ended"], "slab": "The slab was cut from the bulk crystal, with 2 layers of five planes, of which the lowest is held. Water was split on it, at places that were sought with the learned potential PET-MAD and ranked in r²SCAN+rVV10. Its top layer is an oxyhydroxide, with one OH in twelve buried. Its back is bare and relaxed. Here its cell has 62 O, 36 La, 16 H and 2 C in all, on 1.20 nm², which makes 0.83 of the added species per nm². The ending has many forms. This is the lowest that a search found in this cell, and an adsorbate may bring about a lower one. The clean face is metastable, as a rearranged form of a slab of 108 atoms lies about 0.2 eV lower in r²SCAN+rVV10.", "definition": "A binding energy is the energy that takes one electron out of that atom's core shell, with the other electrons relaxed and the nuclei held, as in the main line of an X-ray photoelectron spectrum (XPS). It counts from the clean face's vacuum level, with the substrate's own lines held where they are on the clean face, as spectra are aligned in practice. A measured spectrum counts from the sample's Fermi level, and so lies several eV lower, so it's the distances between the lines here, the substrate's included, that compare with one. A shift is this line less the other, so that a positive one is a higher binding energy. Its initial-state part is the change in the depth of the shell's Kohn–Sham level without a hole, and its final-state part is the rest, which is negative where the hole is better screened. Satellites, multiplets and vibrations are left out.", "method": "Plane-wave PAW DFT in VASP 6.6.1, in r²SCAN, HSE06 and PBEsol, all on that one structure, with a cutoff of 450 eV, real-space projectors, Gaussian smearing of 0.05 eV, the Γ point, and the Coulomb kernel cut off across the vacuum. The PAW files are O, La, H and C. Each energy is the difference of two self-consistent total energies, with and without the hole (ΔSCF). The hole is spherical and has no spin, and the rest of the core is frozen. The runs have no spin. The electron leaves the slab. Our own classical correction turns the thin slab, with a hole in every cell, into a thick solid with one hole. It treats the hole as a charge in a layered dielectric (after Komsa and Pasquarello, Phys. Rev. Lett. 110, 095505, 2013), whose permittivity is the slab's own answer to a field in r²SCAN. With a hole the bands' fillings are held, with few or no empty bands, so VASP's warnings of too few bands and of their order are expected. The energy is minimised until a step gains under 3 meV, or for at most 16 steps (twice, if those still gain over 30), in PBEsol from the ground state's orbitals, and then in each other functional from the last one's. That aims at the state which grows out of the ground state, though where the hole pulls an empty level down, electrons can drift into it. Charges are Bader's, from critic2, and count the hole's own. They're only a rough guide to a shift, since a hole makes its atom's basin swell, and the border between two atoms of one element moves easily. So a species' gain of Bader electrons overstates what the hole draws from the slab, most of all where its atom is bonded to the surface. A bond here is a distance within about 0.4 Å of the sum of two covalent radii.", "scale": "The calculation gives only differences, so each functional is made to match one measured line of each element, which no shift depends on: O 1s at 539.9 eV in H2O gas (as given by Ozaki et al., 2016); C 1s at 290.84 eV in CH4 gas (as given by Wang and Chong, 2025).", "known_errors": "Our lab check was on OH, water and small molecules on oxides, half of them on TiO₂. r²SCAN missed 14 measured shifts between two lines of one element in one sample by 0.30 eV on average, or 11% of their mean size (HSE06 by 0.31 eV and PBEsol by 0.29 eV), and by 1.1 at most, and had the right sign in 14 of the 14 of 0.2 eV or more. It missed 4 distances between lines of unlike elements by 0.34 eV on average, or 0.16% (HSE06 by 0.26 eV and PBEsol by 0.53 eV), and by 0.5 at most. That met our own marks. It had no case like this one, with such a species on this sort of substrate, so these values' errors may be larger. On the molecules by which we chose the PAW files, r²SCAN's shifts differed on average from those of all-electron PySCF, whose whole core relaxes, by 0.03 eV for O (2%; 8 molecules; 0.05 eV in the final-state part alone) and 0.05 eV for C (1%; 10 molecules; 0.03 eV in the final-state part alone). In tests on a few insulators and semiconductors, a line moved by 0.03 eV on average and 0.16 at most with the holes twice as far apart, at the same coverage (21 holes, in PBEsol); by 0.03 eV on average and 0.10 at most with a thicker slab (9 holes, in PBEsol); by 0.01 eV on average and 0.08 at most with a finer k-mesh (15 holes, in PBEsol); by 0.03 eV on average and 0.13 at most with a cutoff of 600 eV and exact projectors (9 holes, in r²SCAN). Between our thin slabs of one compound, the distance of the substrate's own lines from each other varies by up to about 0.4 eV (0.7 in SrTiO₃). No shift of a surface species from a free molecule was checked against measurements, and such a one also has the error of the face's vacuum level. The lines are for this coverage, and include the field of the species in the other cells. In three PBEsol tests outside metals, a quarter of the coverage moved a line by 0.14 to 0.37 eV, or 14 to 27% of the species' change to the vacuum level. A line also depends on its structure: bonds 0.02 Å shorter moved one molecule's Hf 4f by 0.22 eV.", "not_calculated": "La's line, which charge transfer splits in two.", "substrate": {"about": "Its own lines are of a hole on one atom near the clean slab's middle, which is only 6 Å under its outermost atoms, moved by their initial-state shifts to the mean of that element's atoms there.", "doubt": "The energy of the hole in O was slow to settle, so such a line, and the shifts from it, are less sure.", "binding_energy_eV": {"O 1s": {"r²SCAN": 532.08, "HSE06": 532.0, "PBEsol": 532.34}}, "standard_deviation_of_those_atoms'_levels_in_r²SCAN_eV": {"O": 0.11}, "electronic_permittivity_in_the_slab's_middle_in_r²SCAN": 4.2, "change_of_the_vacuum_level_from_the_clean_face's_in_r²SCAN_eV": 0.37}, "lines": [{"line": "O 1s", "atom": "O1", "which_is": "O in AcOH, bonded to C, and to 2 La of the surface", "atoms_like_it_with_itself": 1, "bond_lengths_ang": {"C": [1.33], "surface La": [2.55, 2.67]}, "height_over_the_clean_face's_outermost_heavy_atom_ang": 0.2, "doubt": "Its energy was slow to settle, as La₂O₃'s is without a hole too, and so is a little less sure.", "binding_energy_eV": {"r²SCAN": 534.27, "HSE06": 534.22, "PBEsol": 534.35}, "shifts": [{"from": "the substrate's own line", "eV": {"r²SCAN": 2.18, "HSE06": 2.22, "PBEsol": 2.02}, "initial-state_part_in_r²SCAN_eV": 0.84, "final-state_part_in_r²SCAN_eV": 1.34}, {"from": "free AcOH's O bonded to C", "eV": {"HSE06": -3.98, "PBEsol": -3.91}, "initial-state_part_in_r²SCAN_eV": -1.96, "final-state_part_in_r²SCAN_eV": -1.96}], "in_r²SCAN": {"bader_charge_without_and_with_the_hole_e": [-1.32, -0.76], "species'_gain_of_bader_electrons_with_the_hole": 0.27, "correction_for_the_hole's_images_already_included_eV": 3.12}}, {"line": "C 1s", "atom": "C2", "which_is": "C in AcOH, bonded to 2 O and C, and to O of the surface", "atoms_like_it_with_itself": 1, "bond_lengths_ang": {"O": [1.33, 1.37], "C": [1.53], "surface O": [1.54]}, "height_over_the_clean_face's_outermost_heavy_atom_ang": 1.1, "doubt": "Its energy was slow to settle, as La₂O₃'s is without a hole too, and so is a little less sure.", "binding_energy_eV": {"r²SCAN": 292.58, "HSE06": 292.78, "PBEsol": 292.48}, "shifts": [{"from": "free AcOH's C bonded to 2 O and C", "eV": {"r²SCAN": -2.68, "HSE06": -2.69, "PBEsol": -2.68}, "initial-state_part_in_r²SCAN_eV": -0.74, "final-state_part_in_r²SCAN_eV": -1.94}], "in_r²SCAN": {"bader_charge_without_and_with_the_hole_e": [1.64, 0.45], "species'_gain_of_bader_electrons_with_the_hole": 0.51, "correction_for_the_hole's_images_already_included_eV": 3.22}}, {"line": "O 1s", "atom": "O3", "which_is": "O in AcOH, bonded to H and C", "atoms_like_it_with_itself": 1, "bond_lengths_ang": {"H": [1.01], "C": [1.37]}, "hydrogen_bonds": ["donated to O, 1.57 Å from the H"], "height_over_the_clean_face's_outermost_heavy_atom_ang": 1.7, "doubt": "Its energy was slow to settle, as La₂O₃'s is without a hole too, and so is a little less sure.", "binding_energy_eV": {"r²SCAN": 535.64, "HSE06": 535.64, "PBEsol": 535.63}, "shifts": [{"from": "the substrate's own line", "eV": {"r²SCAN": 3.56, "HSE06": 3.64, "PBEsol": 3.3}, "initial-state_part_in_r²SCAN_eV": 1.6, "final-state_part_in_r²SCAN_eV": 1.96}, {"from": "free AcOH's O bonded to H and C", "eV": {"r²SCAN": -4.5, "HSE06": -4.51, "PBEsol": -4.51}, "initial-state_part_in_r²SCAN_eV": -2.81, "final-state_part_in_r²SCAN_eV": -1.69}], "in_r²SCAN": {"bader_charge_without_and_with_the_hole_e": [-1.29, -0.75], "species'_gain_of_bader_electrons_with_the_hole": 0.26, "correction_for_the_hole's_images_already_included_eV": 3.25}}, {"line": "C 1s", "atom": "C4", "which_is": "C in AcOH, bonded to 3 H and C", "atoms_like_it_with_itself": 1, "bond_lengths_ang": {"H": [1.09, 1.09, 1.09], "C": [1.53]}, "height_over_the_clean_face's_outermost_heavy_atom_ang": 2.2, "doubt": "Its energy was slow to settle, as La₂O₃'s is without a hole too, and so is a little less sure.", "binding_energy_eV": {"r²SCAN": 288.97, "HSE06": 289.02, "PBEsol": 288.92}, "shifts": [{"from": "free AcOH's C bonded to 3 H and C", "eV": {"r²SCAN": -2.61, "HSE06": -2.59, "PBEsol": -2.64}, "initial-state_part_in_r²SCAN_eV": -1.25, "final-state_part_in_r²SCAN_eV": -1.36}], "in_r²SCAN": {"bader_charge_without_and_with_the_hole_e": [-0.01, -1.08], "species'_gain_of_bader_electrons_with_the_hole": 0.18, "correction_for_the_hole's_images_already_included_eV": 3.41}}, {"line": "O 1s", "atom": "O5", "which_is": "surface O bonded to H and 2 La, and to C of the species", "atoms_like_it_with_itself": 1, "bond_lengths_ang": {"H": [0.96], "La": [2.73, 2.79], "species C": [1.54]}, "height_over_the_clean_face's_outermost_heavy_atom_ang": 0.3, "doubt": "Its energy was slow to settle, as La₂O₃'s is without a hole too, and so is a little less sure.", "binding_energy_eV": {"r²SCAN": 536.1, "HSE06": 536.11, "PBEsol": 536.08}, "shifts": [{"from": "the substrate's own line", "eV": {"r²SCAN": 4.02, "HSE06": 4.1, "PBEsol": 3.74}, "initial-state_part_in_r²SCAN_eV": 2.51, "final-state_part_in_r²SCAN_eV": 1.51}], "in_r²SCAN": {"bader_charge_without_and_with_the_hole_e": [-1.18, -0.74], "correction_for_the_hole's_images_already_included_eV": 3.13}}], "agreement_of_the_functionals": {"shifts_whose_sign_they_agree_on": 7, "shifts_whose_sign_they_disagree_on": 0, "their_mean_span": "0.15 eV, or 4% of the shifts' mean size"}, "clean_face's_top_atoms'_binding_energies_in_r²SCAN_eV": ["O bonded to H and 2 La, 0.0 Å deep: 534.17", "O bonded to H and 3 La, 0.3 Å deep: 534.66", "O bonded to 4 La, 2.4 Å deep: 532.16", "O bonded to 6 La, 3.3 Å deep: 531.82", "O bonded to 5 La, 3.2 Å deep: 531.90"], "structure": {"about": "In Å, with z along the outward normal. The atoms with lines are numbered, and the rest of the species and the slab's nearest atoms follow.", "cell_ang": [[11.786, 0.0, 0.0], [-5.893, 10.207, 0.0], [0.0, 0.0, 25.0]], "atoms": ["O1 0.00 0.00 0.00", "C2 0.94 0.23 0.91", "O3 0.96 1.49 1.46", "C4 0.99 -0.80 2.04", "O5 2.25 0.04 0.12", "H 1.80 -0.59 2.74", "H 1.10 -1.81 1.64", "H 0.05 -0.74 2.59", "H 0.51 2.12 0.81", "H 3.00 -0.07 0.71", "O -0.14 3.10 -0.24", "H -0.97 3.43 0.11", "H 2.42 3.01 0.40", "H -2.41 0.02 0.29", "La -1.00 1.37 -1.90", "La 1.10 -1.92 -1.49", "H -1.04 -3.00 0.53", "H 3.12 -3.26 0.56", "La 3.34 1.42 -1.96", "O -0.56 -0.81 -2.66", "O 2.86 3.30 -0.41", "O 2.86 -0.82 -2.60", "O 5.10 -0.01 -0.53", "O -2.92 0.01 -0.52", "O 2.95 -3.14 -0.38", "O -0.79 -3.12 -0.39", "H 5.36 0.20 0.38", "O 1.16 1.94 -2.67"]}, "run_times": ["the ground state of a slab in VASP, in PBEsol and then r²SCAN and then HSE06, with its answer to a field (116 atoms): 4,572 s on 16 vCPUs (AMD EPYC).", "a core hole of a slab in VASP, in PBEsol and then r²SCAN and then HSE06, 5 runs (116 atoms): 1,602 to 3,167 s each on 16 vCPUs (AMD EPYC, Intel Xeon)."]}